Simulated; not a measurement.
{"formula": "SrRhGeN", "space_group": "P4/nmm", "property": "surface energy and work function", "of": {"face": "(1 0 1)", "termination": "Sr, with Rh at 0.53 Å beneath it as cut"}, "method": {"name": "r²SCAN on a slab", "program": "dft", "known_error": "In our r²SCAN tests, work functions were 0.2 eV too low on average and up to 0.7 (37 faces of 16 crystals), and five elements' mean surface energies within 21% of measurement; compounds' are untested."}, "notes": ["The surface stress is rough: in our test on one face of a metal, it went from 0.8 to 1.9 N/m with the mesh and the thickness.", "The cut breaks 10.3 Sr–Ge (3.36 Å), 10.3 Sr–N (2.84 Å), 5.1 Rh–Ge (2.42 Å) and 5.1 Rh–Rh (2.84 Å) bonds per nm², for the two new faces together.", "The slab is bare and stoichiometric. A learned potential (PET-OMat) chose its cut and starting positions, from which r²SCAN relaxed it. A reconstruction may have been missed, and no other thickness was tried."], "values": {"surface_energy_J_per_m2": 1.34, "work_function_eV": 2.8, "tensile_surface_stress_averaged_over_directions_N_per_m": 1.0, "outer_atoms_move_out_from_slab_middle_A": {"Sr": -0.39}}, "structure": {"origin_choice": 2, "cell": {"a": 4.023, "c": 8.781}, "sites": [["Sr", "2c", 0.25, 0.25, 0.3561], ["Rh", "2a", 0.75, 0.25, 0], ["Ge", "2c", 0.25, 0.25, 0.8472], ["N", "2c", 0.25, 0.25, 0.6418]], "relaxed_in": "r²SCAN", "starting_structure": "a calculated one from the Alexandria database", "slab": {"atoms": 24, "thickness_A": 11.0, "surface_cell": {"a": 4.02, "b": 9.66, "gamma": 90.0}}}, "ground_state": {"method": "r²SCAN", "program": "dft", "energy_above_hull_meV_per_atom": 0, "magnetic_order": "none"}, "run_times": {"this_property": ["The learned potential PET-OMat, first guess at the structure, which DFT may not use (8 atoms): 6 s on 4 vCPUs (AMD EPYC).", "The learned potential PET-OMat, screening and relaxations of candidate slabs, 3 runs (at most 112 atoms): from 35 s (1 face) to 4.6 min (13 faces) on 16 vCPUs (AMD EPYC), summing to 6.1 min.", "r²SCAN relaxation in a fixed cell, 3 runs (cell with vacuum): from 11 s (16 atoms, 81 k-points, 4 steps) to 58 s (24 atoms, 45 k-points, 5 steps) on 16 vCPUs (Intel Xeon), summing to 1.9 min.", "r²SCAN single point, 3 runs (cell with vacuum): from 15 s (16 atoms, 196 k-points) to 64 s (24 atoms, 98 k-points) on 16 vCPUs (Intel Xeon), summing to 2.3 min.", "r²SCAN single point, 3 runs (8 atoms): from 39 s (1,568 k-points) to 96 s (1,512 k-points) on 4 vCPUs (Intel Xeon), summing to 3.1 min.", "Together these used 3.0 vCPU-hours.", "These runs were for 3 cuts of its faces together."]}}